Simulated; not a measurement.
{"formula": "Sc6Cu2Ga", "space_group": "Immm", "property": "magnetic ground state among collinear orders", "method": {"name": "r²SCAN", "program": "dft", "known_error": "On metals with no moment on V to Ni or in an f shell in our tests, it told rightly whether a magnet has a net moment or is an antiferromagnet in 4 of 7, gave moments to 7 of 18 that have no magnetic order, and made weak magnets' moments several times too large. Its competing phases and elements may have used any of our builds. Put on one zero, their energies agreed within 0.13 meV per atom in nine of ten, but about one magnetic run in fifty ended in another state."}, "notes": ["The moments are spins alone, and a site's is that within a sphere whose radius is about 0.4 of its atom's shortest bond.", "A label such as Sc3 counts that element's sites, in the structure's order."], "caution": "Some of these results are doubtful; see the notes after them.", "values": {"magnetic_order": "ferromagnetic", "kind_of_order_is_decided_in_this_method": false, "net_moment_μB_per_formula_unit": 0.38, "magnetisation_T": 0.024, "site_moments_μB": {"Sc3": 0.06}, "spin_polarisation_at_fermi_level_percent": -7, "list_of_orders": [{"order": "parallel spins", "energy_meV_per_magnetic_atom": 0}, {"order": "no moments", "energy_meV_per_magnetic_atom": 1.4}]}, "structure": {"cell": {"a": 8.872, "b": 8.946, "c": 9.205}, "sites": [["Sc", "8l", 0, 0.2126, 0.1773], ["Sc", "8m", 0.2975, 0, 0.237], ["Sc", "8n", 0.3181, 0.2779, 0], ["Cu", "4e", 0.1405, 0, 0], ["Cu", "4i", 0, 0, 0.3712], ["Ga", "2b", 0, 0.5, 0.5], ["Ga", "2d", 0.5, 0, 0.5]], "relaxed_in": "r²SCAN", "starting_structure": "a calculated one from the Alexandria database"}, "ground_state": {"method": "r²SCAN", "program": "dft", "energy_above_hull_meV_per_atom": 37}, "notes_on_the_results": {"notes": ["By their coarse meshes of k-points, the list's energies can be several meV off.", "The polarisation is averaged over about 0.1 eV, and is negative since it favours the minority spin.", "The magnetic order is undecided, since the lowest states are too close to rank with confidence. One of them has no moments, and the values are for another. DFT often gives a metal weak moments that the real one lacks, so this one's may not be real.", "This is the lowest state found from eight collinear starts. The list's distances and energies, per magnetic atom, are from rougher runs with fewer k-points, on the structure relaxed from parallel spins. With the full k-points, and relaxed only where that promised a gain, the best other state lies 1.2 meV per magnetic atom higher. Most of the moment lies outside the spheres of the atoms that count as magnetic, so these energies aren't couplings between those atoms' spins. The atoms that count as magnetic here are 1/3 of the Sc."]}}